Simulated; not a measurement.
{"layers_of": "CN", "formula": "CN", "series": "Only the coverage changes.", "face": "Pt(111)", "about": "Part of a network of reactions for the thermal atomic layer deposition of Pt on itself. The slab was cut from the crystal at rev-vdW-DF2's lattice (a = 3.954 Å), and is 6.8 Å thick, with its lowest 50% of atoms held. In rev-vdW-DF2's tests of this slab with Cl, CO and an adatom, a finer k-mesh than the energies' moved an energy of adsorption by up to 0.02 eV (1.5%), a wider cell (where the site was the same) by 0.03 eV (1.7%), and more held layers by 0.04 eV (2.7%), where the percentages are of those energies' mean size.", "method": "Plane-wave PAW DFT in our DFT code. rev-vdW-DF2 made the structures and vibrations, from starts that learned potentials proposed, and r²SCAN+rVV10, optB88-vdW and RPBE are single points on those structures. optB88-vdW is close kin to rev-vdW-DF2, so their agreement shows little. RPBE has no dispersion, so it binds large fragments too weakly, to the slab and to each other. A star marks what is adsorbed. Energies are electronic, with no zero-point energy unless they say so. PET-MAD ran with D3 dispersion. The slab is Pt76, with its lowest 38 atoms held, in a cell of 1.29 nm² by 22.5 Å, with a dipole correction. Its k-mesh is 2×2 shifted for structures and 3×3 shifted for energies, which are extrapolated from a Gaussian smearing of 0.2 eV. Each energy had a search for lower electronic states. rev-vdW-DF2's also tested for a magnet, and the other methods have spin only where it found one. Each layer is the lowest that was found with every copy whole and touching the slab, and with no atom of the slab over about 1.8 Å from its site. It has to repeat with the cell, so an order that doesn't fit is missed. Copies may not come within bonding distance, of about 1.25 single bonds, except by metal, Si or B atoms, or as bare P. Nothing here tests a layer against breaking up, or against a compound of the film.", "known_errors": ["Against 9 binding energies of H, O and small molecules on Ru, Rh and Ir, derived from measurements, the mean absolute error was 0.33 eV (29% of the mean size) in rev-vdW-DF2, 0.49 (43%) in r²SCAN+rVV10, 0.33 (29%) in optB88-vdW and 0.29 (25%) in RPBE. In rev-vdW-DF2, all of them were too strong. RPBE's error is mostly that of NH₃ and two alkanes, which it binds too weakly or not at all. In rev-vdW-DF2, 7 differences between them of over 0.2 eV (0.61 on average) were 25% off, and 100% had the right sign. So rev-vdW-DF2 missed our pass mark (0.2 eV and 25%, with differences under 50% off and 85% right in sign). Trends between faces are barely tested. No measured case had a halogen, a precursor or a large ligand, or was on Mo or a compound.", "Against the 7 densest layers seen in vacuum on Ru and Rh, the mean absolute error was 0.10 of a layer (17% of the mean size) in rev-vdW-DF2, 0.14 (23%) in r²SCAN+rVV10, 0.10 (17%) in optB88-vdW and 0.08 (14%) in RPBE. Ours end where one more molecule binds by under 30 kT, partly at assumed temperatures, and Cl's and Br's were 56% and 31% too dense in rev-vdW-DF2, though slow sticking may limit the measured ones. Against 2 measured falls of binding with coverage on Ru, the mean absolute error was 0.18 eV (41% of the mean size) in rev-vdW-DF2, 0.15 (34%) in r²SCAN+rVV10, 0.18 (40%) in optB88-vdW and 0.07 (16%) in RPBE. So rev-vdW-DF2 met our pass mark (20% in the layers, and 0.2 eV and 50% in the falls). No measured case was of a large ligand, or on Mo or a compound.", "For 42 random fragments and faces, a search twice as long from another seed differed by 0.010 eV a copy on average over 216 counts (4% of their mean change with coverage), and 0.24 at worst, where no atom of the slab had moved by over 0.8 Å. Where one had, it was 0.037 eV a copy on average over 69 counts (11% of their mean change with coverage), and 0.23 at worst.", "In 54 random cases with no spin in the narrower cells, VASP's r²SCAN+rVV10 gave the changes in a copy's mean energy with coverage within 0.011 eV of this program's on average (2.4% of their mean size), and 0.05 eV at worst."], "search": "At each count the learned potential PET-MAD began 64 to 128 relaxations, of ordered and random arrangements and of changes to the lowest. Another learned potential also ranked the lowest, with short anneals. DFT relaxed up to 5 of each count, and a lower one may exist.", "reaction": "CH4(g) + NH3(g) → CN* + 3.5 H2(g)", "how_to_read": "A further copy's energy is the mean for those added since the row before. Structures have z from the clean slab's highest atom. Only the last listed copy vibrates, with everything else still, and it needn't be a typical one.", "clean_face_in_rev-vdW-DF2": {"sides_Å": [[12.19, 0.0], [-6.09, 10.55]], "repeats_of_its_smallest_cell": 19, "work_function_eV": 5.95, "highest_atoms_Å": "Pt -1.60 6.85 -2.30; Pt -1.92 9.63 -2.30; Pt 1.61 0.18 -2.30; Pt 1.29 2.96 -2.30; Pt 0.96 5.74 -2.30; Pt 0.64 8.51 -2.30; Pt 3.85 1.85 -2.30; Pt 3.53 4.63 -2.30; Pt 3.21 7.40 -2.30; Pt 2.89 10.18 -2.30; Pt 6.42 0.74 -2.30; Pt 6.10 3.52 -2.30; Pt 5.78 6.29 -2.30; Pt 5.45 9.07 -2.30; Pt 8.66 2.40 -2.30; Pt 8.34 5.18 -2.30; Pt -4.17 7.96 -2.30; Pt 11.23 1.29 -2.30; Pt -1.28 4.07 -2.30; Pt -3.20 6.67 0.00; Pt -3.52 9.45 0.00; Pt 0.01 0.00 0.00; Pt -0.31 2.78 0.00; Pt -0.63 5.56 0.00; Pt -0.96 8.34 0.00; Pt 2.25 1.67 0.00; Pt 1.93 4.45 0.00; Pt 1.61 7.23 0.00; Pt 1.29 10.01 0.00; Pt 4.82 0.56 0.00; Pt 4.50 3.34 0.00; Pt 4.18 6.12 0.00; Pt 3.86 8.89 0.00; Pt 7.06 2.23 0.00; Pt 6.74 5.01 0.00; Pt 6.42 7.78 0.00; Pt 9.63 1.12 0.00; Pt 9.31 3.89 0.00"}, "layers": [{"copies": 1, "per_nm²": 0.8, "each_further_copy_eV": {"rev-vdW-DF2": 2.64, "r²SCAN+rVV10": 2.73, "optB88-vdW": 2.63, "RPBE": 3.27, "range": "0.64 eV, 23% of their mean size (0.10 eV without RPBE)", "signs": "agree"}, "in_rev-vdW-DF2": {"copies_by_their_bonds": {"C to 3 Pt; N to 1 Pt": 1}, "bonds_to_the_slab_Å": {"C–Pt": "2.06 to 2.23", "N–Pt": "2.27"}, "mean_bader_charge_e": -0.43, "work_function_eV": 6.16, "largest_move_of_a_slab_atom_Å": 0.23, "the_last_copy's_wavenumbers_cm-1": "150 199 271 295 361 1685", "structure_Å": "C 0.33 4.30 1.25; N -0.01 3.48 2.08"}}, {"copies": 4, "per_nm²": 3.1, "each_further_copy_eV": {"rev-vdW-DF2": 2.79, "r²SCAN+rVV10": 2.93, "optB88-vdW": 2.77, "RPBE": 3.4, "range": "0.63 eV, 21% of their mean size (0.16 eV without RPBE)", "signs": "agree"}, "mean_of_all_copies_eV": {"rev-vdW-DF2": 2.75, "r²SCAN+rVV10": 2.88, "optB88-vdW": 2.74, "RPBE": 3.37}, "in_rev-vdW-DF2": {"copies_by_their_bonds": {"C to 3 Pt; N to 1 Pt": 4}, "bonds_to_the_slab_Å": {"C–Pt": "2.04 to 2.25", "N–Pt": "2.25 to 2.36"}, "to_the_nearest_other_copy_Å": "3.68 to 4.84", "mean_bader_charge_e": -0.39, "work_function_eV": 6.77, "largest_move_of_a_slab_atom_Å": 0.27, "the_last_copy's_wavenumbers_cm-1": "155 171 241 308 374 1723", "structure_Å": "C 7.67 3.72 1.32; N 7.27 2.94 2.17; C 0.00 7.04 1.32; N 0.86 7.16 2.17; C 4.80 7.64 1.28; N 4.52 6.77 2.10; C 0.72 1.49 1.31; N 0.13 2.14 2.16"}}, {"copies": 6, "per_nm²": 4.7, "each_further_copy_eV": {"rev-vdW-DF2": 3.0, "r²SCAN+rVV10": 3.19, "optB88-vdW": 2.84, "RPBE": 3.38, "range": "0.54 eV, 17% of their mean size (0.35 eV without RPBE)", "signs": "agree"}, "mean_of_all_copies_eV": {"rev-vdW-DF2": 2.84, "r²SCAN+rVV10": 2.98, "optB88-vdW": 2.77, "RPBE": 3.37}, "in_rev-vdW-DF2": {"copies_by_their_bonds": {"C to 2 Pt; N to 1 Pt": 4, "C to 3 Pt; N to 1 Pt": 1, "C to 1 Pt": 1}, "bonds_to_the_slab_Å": {"C–Pt": "1.92 to 2.30", "N–Pt": "2.29 to 2.46"}, "to_the_nearest_other_copy_Å": "3.47 to 4.12", "mean_bader_charge_e": -0.33, "work_function_eV": 7.54, "largest_move_of_a_slab_atom_Å": 0.21, "the_last_copy_is_bonded": "C to 1 Pt", "the_last_copy's_wavenumbers_cm-1": "41 46 325 329 450 2120", "structure_Å": "C 9.62 2.29 1.61; N 9.48 3.23 2.33; C 0.53 6.63 1.54; N -0.26 6.09 2.27; C -3.21 7.90 1.59; N -3.28 8.81 2.36; C 5.12 4.85 1.33; N 4.71 4.03 2.14; C -0.32 10.44 1.55; N 0.54 10.05 2.29; C 4.21 8.79 2.10; N 4.45 8.72 3.25"}}, {"copies": 8, "per_nm²": 6.2, "each_further_copy_eV": {"rev-vdW-DF2": 3.14, "r²SCAN+rVV10": 3.4, "optB88-vdW": 3.06, "RPBE": 3.73, "range": "0.67 eV, 20% of their mean size (0.34 eV without RPBE)", "signs": "agree"}, "mean_of_all_copies_eV": {"rev-vdW-DF2": 2.91, "r²SCAN+rVV10": 3.08, "optB88-vdW": 2.84, "RPBE": 3.46}, "in_rev-vdW-DF2": {"copies_by_their_bonds": {"C to 2 Pt; N to 1 Pt": 3, "C to 3 Pt": 2, "C to 2 Pt": 2, "C to 1 Pt": 1}, "bonds_to_the_slab_Å": {"C–Pt": "1.92 to 2.34", "N–Pt": "2.34 to 2.46"}, "to_the_nearest_other_copy_Å": "3.22 to 3.63", "mean_bader_charge_e": -0.3, "work_function_eV": 7.95, "largest_move_of_a_slab_atom_Å": 0.24, "the_last_copy_is_bonded": "C to 2 Pt; N to 1 Pt", "the_last_copy's_wavenumbers_cm-1": "106 125 251 292 438 1938", "structure_Å": "C 7.46 6.47 1.37; N 7.26 6.51 2.55; C -0.23 10.57 1.62; N 0.61 10.20 2.39; C 0.24 6.98 1.39; N -0.51 6.57 2.23; C 0.64 3.46 1.60; N 1.38 3.97 2.38; C 4.00 8.87 2.15; N 4.10 8.84 3.31; C 9.39 2.28 1.68; N 9.22 3.17 2.46; C 4.52 4.94 1.57; N 4.68 3.97 2.26; C -4.98 10.07 1.63; N -4.10 9.75 2.36"}}, {"copies": 10, "per_nm²": 7.8, "each_further_copy_eV": {"rev-vdW-DF2": 3.42, "r²SCAN+rVV10": 3.7, "optB88-vdW": 3.29, "RPBE": 3.96, "range": "0.67 eV, 19% of their mean size (0.41 eV without RPBE)", "signs": "agree"}, "mean_of_all_copies_eV": {"rev-vdW-DF2": 3.01, "r²SCAN+rVV10": 3.21, "optB88-vdW": 2.93, "RPBE": 3.56}, "in_rev-vdW-DF2": {"copies_by_their_bonds": {"C to 2 Pt; N to 1 Pt": 4, "C to 1 Pt": 4, "C to 3 Pt": 1, "C to 3 Pt; N to 1 Pt": 1}, "bonds_to_the_slab_Å": {"C–Pt": "1.92 to 2.33", "N–Pt": "2.37 to 2.46"}, "to_the_nearest_other_copy_Å": "3.02 to 3.36", "mean_bader_charge_e": -0.26, "work_function_eV": 8.78, "largest_move_of_a_slab_atom_Å": 0.22, "the_last_copy_is_bonded": "C to 2 Pt; N to 1 Pt", "the_last_copy's_wavenumbers_cm-1": "125 135 215 311 417 1900", "structure_Å": "C 0.65 6.51 1.59; N -0.10 5.94 2.31; C 6.19 10.44 2.09; N 6.31 10.33 3.24; C 2.22 2.16 2.05; N 2.26 2.55 3.16; C 10.25 2.54 1.42; N 10.37 2.74 2.60; C 3.58 8.75 2.12; N 3.36 8.63 3.26; C 4.28 4.49 1.60; N 4.11 5.45 2.30; C 7.02 2.37 2.00; N 6.96 2.50 3.16; C -2.57 8.06 1.25; N -2.98 8.77 2.15; C -0.38 10.25 1.48; N 0.41 9.79 2.26; C 6.93 6.62 1.45; N 7.18 5.75 2.23"}}, {"copies": 12, "per_nm²": 9.3, "each_further_copy_eV": {"rev-vdW-DF2": 3.58, "r²SCAN+rVV10": 3.84, "optB88-vdW": 3.42, "RPBE": 4.22, "range": "0.80 eV, 21% of their mean size (0.42 eV without RPBE)", "signs": "agree"}, "mean_of_all_copies_eV": {"rev-vdW-DF2": 3.11, "r²SCAN+rVV10": 3.31, "optB88-vdW": 3.01, "RPBE": 3.67}, "in_rev-vdW-DF2": {"copies_by_their_bonds": {"C to 1 Pt": 6, "C to 3 Pt; N to 1 Pt": 3, "C to 2 Pt": 3}, "bonds_to_the_slab_Å": {"C–Pt": "1.92 to 2.50", "N–Pt": "2.42 to 2.45"}, "to_the_nearest_other_copy_Å": "3.08 to 3.17", "mean_bader_charge_e": -0.23, "work_function_eV": 9.21, "largest_move_of_a_slab_atom_Å": 0.23, "the_last_copy_is_bonded": "C to 1 Pt", "the_last_copy's_wavenumbers_cm-1": "84 105 321 335 449 2108", "structure_Å": "C 0.60 1.87 1.38; N 1.38 1.52 2.22; C 1.48 8.37 1.58; N 1.35 9.26 2.36; C 7.18 2.01 2.13; N 7.30 1.84 3.29; C 0.42 5.08 1.58; N 1.25 4.75 2.37; C 10.24 -0.43 1.39; N 10.17 0.44 2.22; C 6.86 5.21 2.13; N 6.95 5.40 3.28; C 9.77 3.83 2.05; N 10.18 3.80 3.14; C 3.98 6.53 2.04; N 3.80 6.91 3.14; C 7.42 9.09 1.38; N 6.72 8.59 2.21; C 4.25 3.33 2.13; N 4.04 3.32 3.28; C -1.89 7.64 1.58; N -2.60 7.09 2.36; C -1.55 10.73 2.05; N -1.79 10.39 3.15"}}, {"copies": 14, "per_nm²": 10.9, "each_further_copy_eV": {"rev-vdW-DF2": 4.31, "r²SCAN+rVV10": 4.81, "optB88-vdW": 4.17, "RPBE": 4.95, "range": "0.78 eV, 17% of their mean size (0.64 eV without RPBE)", "signs": "agree"}, "mean_of_all_copies_eV": {"rev-vdW-DF2": 3.28, "r²SCAN+rVV10": 3.53, "optB88-vdW": 3.18, "RPBE": 3.85}, "in_rev-vdW-DF2": {"copies_by_their_bonds": {"C to 1 Pt": 10, "C to 3 Pt": 2, "C to 2 Pt; N to 1 Pt": 1, "C to 3 Pt; N to 1 Pt": 1}, "bonds_to_the_slab_Å": {"C–Pt": "1.92 to 2.31", "N–Pt": "2.30 to 2.41"}, "to_the_nearest_other_copy_Å": "2.76 to 2.97", "mean_bader_charge_e": -0.19, "work_function_eV": 9.68, "largest_move_of_a_slab_atom_Å": 0.19, "the_last_copy_is_bonded": "C to 1 Pt", "the_last_copy's_wavenumbers_cm-1": "121 147 337 356 438 2065", "structure_Å": "C 4.90 0.83 1.95; N 5.00 1.11 3.09; C -3.27 6.43 2.06; N -3.30 6.22 3.22; C -0.06 1.16 1.54; N -0.15 2.09 2.27; C 2.81 3.13 1.35; N 2.63 3.06 2.53; C 3.97 9.36 1.96; N 4.11 9.76 3.06; C 6.12 3.59 1.43; N 6.28 3.88 2.59; C -0.35 5.25 2.03; N -0.10 5.01 3.15; C 9.29 3.45 1.96; N 9.23 3.02 3.05; C 4.10 5.87 2.00; N 4.04 5.61 3.14; C 1.69 7.39 2.08; N 1.76 7.58 3.23; C 8.03 0.96 1.25; N 7.67 0.16 2.10; C -3.77 9.88 1.99; N -3.99 10.24 3.08; C -1.04 8.41 2.10; N -1.10 8.48 3.27; C 6.36 7.74 2.06; N 6.32 7.71 3.24"}}, {"copies": 19, "per_nm²": 14.8, "each_further_copy_eV": {"rev-vdW-DF2": 4.88, "r²SCAN+rVV10": 5.28, "optB88-vdW": 4.76, "RPBE": 5.8, "range": "1.04 eV, 20% of their mean size (0.52 eV without RPBE)", "signs": "agree"}, "mean_of_all_copies_eV": {"rev-vdW-DF2": 3.7, "r²SCAN+rVV10": 3.99, "optB88-vdW": 3.59, "RPBE": 4.36}, "in_rev-vdW-DF2": {"copies_by_their_bonds": {"C to 1 Pt": 19}, "bonds_to_the_slab_Å": {"C–Pt": "1.92"}, "to_the_nearest_other_copy_Å": "2.79 to 2.80", "mean_bader_charge_e": -0.11, "work_function_eV": 9.69, "largest_move_of_a_slab_atom_Å": 0.07, "the_last_copy's_wavenumbers_cm-1": "187 188 373 374 430 2008", "structure_Å": "C 6.74 5.00 1.98; N 6.74 5.00 3.16; C -0.64 5.55 1.98; N -0.64 5.55 3.16; C 4.49 3.33 1.98; N 4.50 3.33 3.16; C 4.17 6.11 1.98; N 4.17 6.11 3.16; C 9.30 3.89 1.98; N 9.31 3.89 3.16; C 2.25 1.66 1.98; N 2.25 1.66 3.16; C 8.98 6.66 1.98; N 8.98 6.66 3.16; C 1.93 4.44 1.98; N 1.93 4.44 3.16; C 7.06 2.22 1.98; N 7.06 2.22 3.16; C 6.10 10.55 1.98; N 6.10 10.55 3.16; C 1.61 7.22 1.98; N 1.61 7.22 3.16; C 11.87 2.78 1.98; N 11.87 2.78 3.16; C -1.28 11.11 1.98; N -1.28 11.11 3.16; C 3.85 8.88 1.98; N 3.85 8.88 3.16; C 6.42 7.77 1.98; N 6.42 7.78 3.16; C 3.53 11.66 1.98; N 3.53 11.66 3.16; C -3.53 9.44 1.98; N -3.52 9.44 3.16; C -0.96 8.33 1.98; N -0.96 8.33 3.16; C 1.29 10.00 1.98; N 1.29 10.00 3.16"}}], "denser_layers": "With 20 copies PET-MAD's relaxations left no such layer: two copies came within bonding distance (32 starts). DFT didn't try that count. So the last row is where the search ended, and a real layer may saturate before or after it.", "whether_the_methods_agree_on_further_copies": {"margin_eV": 0.05, "on_each_member's_sign": {"agree": 8, "disagree": 0}, "on_each_pair's_order": {"agree": 27, "disagree": 0, "too_close_to_tell": 1}}, "run_times": ["a search for a fragment's layers with the learned potential PET-MAD (122 atoms): 3,219 s on 16 vCPUs (AMD EPYC).", "anneals by molecular dynamics, and relaxations with a learned potential, and not DFT, 8 runs (78 to 114 atoms): 90 to 156 s each on one shared H100.", "relaxations with a learned potential, and not DFT, 8 runs (78 to 114 atoms): 1 to 3 s each on one shared H100.", "rev-vdW-DF2 relaxation of a slab in our DFT code, 34 runs (76 to 114 atoms): 75 to 541 s each on 16 vCPUs (AMD EPYC, Intel Xeon).", "rev-vdW-DF2 single point on a slab in our DFT code, with a search for lower electronic states, 10 runs (76 to 114 atoms): 46 to 2,761 s each on 16 vCPUs (AMD EPYC, Intel Xeon).", "r²SCAN+rVV10 single point on a slab in our DFT code, with a search for lower electronic states, 9 runs (76 to 114 atoms): 208 to 579 s each on 16 vCPUs (AMD EPYC, Intel Xeon).", "optB88-vdW single point on a slab in our DFT code, with a search for lower electronic states, 9 runs (76 to 114 atoms): 71 to 196 s each on 16 vCPUs (AMD EPYC, Intel Xeon).", "RPBE single point on a slab in our DFT code, with a search for lower electronic states, 9 runs (76 to 114 atoms): 66 to 270 s each on 16 vCPUs (AMD EPYC, Intel Xeon).", "rev-vdW-DF2 force constants of an adsorbate by finite differences in our DFT code, 8 runs (78 to 114 atoms): 263 to 1,330 s each on 16 vCPUs (AMD EPYC, Intel Xeon)."]}